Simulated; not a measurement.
{"formula": "LuAgOTe", "space_group": "P4/nmm", "property": "Bader charges", "method": {"name": "r²SCAN, with Bader's analysis of the density", "program": "our DFT code", "known_error": "In our tests on over 100 crystals, our DFT code's and VASP's mean charges of an element differed by 0.01 e in the median, and by about 0.3 e at most, in perchlorates, where our DFT code's match a calculation with all the electrons."}, "notes": ["A Bader charge is not an oxidation state: in a salt it's usually smaller, and in an alloy it also counts how the atoms share the space.", "Our own script averages the atoms' charges, and gives any maximum of the density on a bond between two like atoms of a non-metal or metalloid to those atoms.", "The values leave out spin–orbit coupling.", "The remaining notes are on the crystal's structure and ground state.", "r²SCAN puts Cu's and Ag's filled d levels too high, so such a compound's gap is typically 0.6 to 1.1 eV too narrow, and can close.", "With spin–orbit coupling a gap in r²SCAN is usually too narrow, so it needn't be nearer the real one than the gap without."], "structure": {"origin_choice": 2, "cell": {"a": 3.974, "c": 10}, "sites": [["Ag", "2a", 0.75, 0.25, 0], ["Lu", "2c", 0.25, 0.25, 0.398], ["O", "2b", 0.75, 0.25, 0.5], ["Te", "2c", 0.25, 0.25, 0.7861]], "relaxed_in": "r²SCAN", "starting_structure": "a calculated one from the Alexandria database"}, "values": {"mean_charges_e": {"Ag": 0.17, "Lu": 2.11, "O": -1.43, "Te": -0.85}, "mean_basin_volumes_Å3": {"Ag": 18.6, "Lu": 13.6, "O": 12.8, "Te": 33.9}}, "ground_state": {"method": "r²SCAN", "program": "our DFT code", "energy_above_hull_meV_per_atom": 64, "magnetic_order": "none"}, "run_times": {"this_property": ["Our DFT code, r²SCAN single point with Bader charges (8 atoms, 256 k-points): 22 s on 4 vCPUs (Intel Xeon)."]}}